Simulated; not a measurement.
{"material": "amorphous Ta₅₉Zr₄₁ oxide", "family": "amorphous high-κ oxides", "design": {"base": "Ta", "second": "Zr", "second_percent": 41, "third": null, "third_percent": 0, "fourth": null, "fourth_percent": 0, "nitrogen": 0}, "nominal_atomic_percent": {"O": 69.65, "Ta": 17.91, "Zr": 12.44}, "method": "One cell of this glass, which learned potentials quenched from the melt and DFT then relaxed. One cell's values scatter about the glass's. Springs kept the hot anions from pairing. So fast a quench leaves more disorder than a real glass has, and the composition may really crystallise or unmix. VASP then calculated the cells in r²SCAN+rVV10 at one k-point, without spin. A cell counts as relaxed if no force is over 0.15 eV/Å. A learned potential proposes how the ions follow a strain or a field, and directions in which it slides are pinned. That can leave one cell's modulus a fifth too high. The moduli are Voigt's averages, an upper bound. Neighbours are counted within 1.32 times the cation's usual distance to its three nearest anions, and their means are over the cations. The mean bond length averages each kind of bond's median. The formation energy is from the elements' crystals and molecules, whose runs had their own cutoff and k-meshes, with no correction. The electrons' responses are plain r²SCAN's. The spectrum is of independent electrons on a finer mesh, with the empty bands raised by HSE06's shift. Tauc's line is fitted where α is 30,000 to 200,000 per cm, and no gap is given where it ends well below the cells' lowest transitions. The index is at 633 nm, from ε∞ in a finite field, with that spectrum's dispersion.", "check_against_measurements": {"summary": "Against measurements on dense films and bulk glasses of oxides and oxynitrides, this method's mean error, and its root-mean-square error in a change, were: density 1% low and 5% (45 cases); Young's modulus 18% low and 21% (29 cases); index 1% high and 3% (34 cases); dielectric constant κ 3% low and 37% (76 cases); Tauc gap 13% low and 23% (31 cases, and 1 with no value). Over amorphous materials of all sorts, they were 1% high and 2% for 50 bond lengths, and 1% high and 13% for 53 coordination numbers. No formation energy or thermal conductivity was compared.", "properties": {"density": {"bar": "met", "least_change_taken_as_resolved": "12%"}, "Young's modulus": {"bar": "missed, with an error in a change of 21% (23% among films), against a bar of 11% and 64% for predicting no change", "least_change_taken_as_resolved": "26%"}, "refractive index": {"bar": "missed, with an error in a change of 4.1% among films, against a bar of 3.5% and 19% for predicting no change", "least_change_taken_as_resolved": "7%"}, "dielectric constant κ": {"bar": "missed, with an error in a change of 37% (45% among films), against a bar of 15% and 90% for predicting no change", "least_change_taken_as_resolved": "57%"}, "Tauc gap": {"bar": "missed, with an error in a change of 23%, against a bar of 9% and 39% for predicting no change", "least_change_taken_as_resolved": "26%"}, "mean bond length": {"bar": "missed, with an error in a change of 2.7% among films, against a bar of 2% and 22% for predicting no change", "least_change_taken_as_resolved": "4%"}, "mean coordination number": {"bar": "missed, with an error in a change of 13% (15% among films), against a bar of 10% and 69% for predicting no change", "least_change_taken_as_resolved": "17%"}}}, "known_limit": "In the comparison with measurements, five of nine films with much La or Zr had a calculated κ of 1.6 to 1.8 times the measured one, though two of LaLuO₃ had a third too little. So a rise in κ that comes from adding either may not be real.", "atoms_in_the_cell": {"O": 69, "Ta": 18, "Zr": 12}, "density_g_per_cm3": 7.02, "youngs_modulus_gpa": 105.632, "mean_coordination": 5.933, "mean_bond_length_angstrom": 2.039, "formation_energy_ev_per_atom": -3.272, "static_dielectric_constant": 20.128, "refractive_index": 2.155, "tauc_gap_ev": 4.729, "bulk_modulus_gpa": 97.433, "shear_modulus_gpa": 40.033, "electronic_dielectric_constant": 4.467, "hse06_gap_between_levels_at_gamma_ev": 4.619, "failures": [], "structure_from_the_learned_potential": {"cubic_cell_side_angstrom": 10.939, "positions_angstrom": {"O": [[4.687, 7.949, 7.479], [10.24, 9.348, 9.38], [4.183, 0.639, 3.98], [5.703, 5.813, 4.749], [7.657, 9.654, 8.204], [10.894, 0.214, 1.802], [6.313, 6.367, 1.034], [8.945, 8.96, 4.808], [5.818, 10.226, 6.701], [4.344, 8.644, 4.547], [0.313, 5.5, 9.464], [9.592, 2.601, 3.038], [7.518, 7.039, 3.51], [7.571, 9.298, 2.215], [1.04, 2.395, 0.531], [4.447, 8.758, 9.999], [8.57, 2.835, 5.787], [0.609, 9.065, 6.794], [10.731, 9.053, 3.429], [6.85, 1.381, 10.743], [7.002, 7.905, 6.113], [1.609, 9.566, 10.642], [1.998, 4.909, 0.68], [2.717, 10.428, 1.83], [9.508, 4.023, 7.729], [4.226, 5.881, 9.626], [9.466, 1.495, 10.685], [0.906, 5.849, 6.994], [3.772, 7.308, 1.138], [5.197, 10.531, 1.083], [9.413, 10.416, 6.754], [7.108, 3.87, 1.276], [9.726, 8.61, 1.06], [10.284, 4.17, 1.342], [2.215, 8.298, 2.932], [5.842, 2.662, 8.536], [3.07, 1.435, 10.22], [8.116, 10.052, 10.625], [4.679, 3.568, 0.01], [7.467, 0.288, 4.948], [5.884, 3.081, 3.485], [10.73, 0.855, 5.13], [7.121, 5.096, 6.791], [8.371, 1.665, 7.948], [7.58, 4.117, 9.355], [5.108, 10.868, 9.048], [9.81, 6.378, 2.736], [2.783, 6.326, 4.585], [0.943, 7.116, 1.107], [4.238, 5.005, 2.578], [3.222, 2.395, 1.963], [8.104, 4.631, 3.929], [2.411, 3.645, 9.265], [1.78, 10.188, 4.77], [3.388, 5.4, 6.85], [1.974, 7.586, 8.813], [3.035, 3.274, 4.779], [7.59, 1.094, 2.39], [1.214, 3.083, 6.941], [0.066, 1.047, 8.261], [6.224, 2.419, 6.079], [9.205, 7.199, 8.502], [3.359, 1.538, 6.963], [9.407, 6.277, 5.913], [2.445, 10.527, 8.501], [1.06, 4.991, 3.317], [6.778, 7.886, 9.797], [9.227, 6.492, 10.918], [10.721, 3.973, 5.09]], "Ta": [[10.032, 4.519, 3.364], [5.032, 7.055, 10.794], [7.57, 6.285, 5.338], [10.382, 1.885, 1.293], [7.403, 3.343, 7.487], [8.996, 8.187, 2.85], [2.819, 3.231, 0.235], [1.167, 9.205, 8.652], [5.721, 9.154, 8.47], [8.744, 8.175, 10.121], [3.199, 9.837, 3.681], [7.018, 10.82, 1.143], [10.777, 9.943, 5.268], [7.717, 9.81, 6.12], [10.906, 5.699, 0.38], [6.508, 3.188, 10.586], [10.091, 5.773, 7.64], [4.108, 2.457, 3.559]], "Zr": [[7.601, 2.163, 4.18], [5.187, 1.179, 7.302], [3.516, 10.49, 10.769], [2.589, 6.246, 2.476], [10.339, 2.277, 6.578], [2.019, 1.754, 8.355], [2.482, 5.603, 8.583], [4.363, 6.933, 5.708], [6.257, 5.18, 2.649], [1.745, 4.682, 5.396], [0.887, 9.242, 1.587], [9.144, 0.259, 9.064]]}}, "structure_relaxed_by_dft": {"cubic_cell_side_angstrom": 10.887, "positions_angstrom": {"O": [[4.637, 7.956, 7.452], [10.18, 9.331, 9.319], [4.173, 0.624, 4.007], [5.728, 5.719, 4.753], [7.675, 9.474, 8.142], [10.756, 0.164, 1.794], [6.27, 6.363, 1.039], [8.899, 8.908, 4.771], [5.823, 10.225, 6.705], [4.425, 8.576, 4.476], [0.253, 5.45, 9.431], [9.623, 2.592, 3.145], [7.496, 6.995, 3.466], [7.52, 9.301, 2.229], [0.944, 2.349, 0.62], [4.44, 8.74, 9.974], [8.568, 2.665, 5.854], [0.521, 8.901, 6.783], [10.704, 8.933, 3.41], [6.654, 1.45, 10.769], [6.919, 7.881, 6.034], [1.643, 9.533, 10.58], [1.91, 4.867, 0.715], [2.687, 10.396, 1.851], [9.514, 3.872, 7.69], [4.261, 5.808, 9.531], [9.351, 1.489, 10.584], [0.908, 5.828, 6.99], [3.7, 7.262, 1.077], [5.188, 10.492, 1.186], [9.368, 10.462, 6.666], [7.098, 3.897, 1.25], [9.646, 8.6, 1.016], [10.15, 4.123, 1.355], [2.221, 8.253, 2.91], [5.714, 2.909, 8.504], [2.999, 1.406, 10.196], [8.0, 10.033, 10.528], [4.579, 3.593, 0.079], [7.386, 0.28, 4.846], [5.901, 3.01, 3.382], [10.803, 0.784, 4.995], [7.182, 5.13, 6.822], [7.759, 1.414, 8.001], [7.664, 4.067, 9.34], [5.089, 10.856, 9.045], [9.749, 6.333, 2.596], [2.829, 6.333, 4.553], [0.91, 7.109, 1.063], [4.227, 4.977, 2.577], [3.186, 2.331, 1.998], [8.094, 4.588, 3.977], [2.337, 3.61, 9.271], [1.837, 10.018, 4.84], [3.394, 5.387, 6.817], [1.995, 7.51, 8.832], [3.039, 3.283, 4.772], [7.837, 1.15, 2.273], [1.337, 3.114, 6.876], [10.86, 1.191, 8.144], [6.191, 2.538, 6.009], [9.175, 7.136, 8.423], [3.444, 1.543, 6.997], [9.422, 6.234, 5.854], [2.336, 10.486, 8.348], [1.047, 5.029, 3.315], [6.724, 7.826, 9.734], [9.126, 6.478, 10.829], [10.705, 3.98, 5.093]], "Ta": [[10.004, 4.526, 3.349], [5.002, 7.009, 10.715], [7.585, 6.264, 5.307], [10.193, 1.832, 1.321], [7.422, 3.36, 7.482], [8.942, 8.16, 2.803], [2.723, 3.171, 0.293], [1.151, 9.114, 8.626], [5.696, 9.141, 8.434], [8.679, 8.15, 10.009], [3.23, 9.763, 3.679], [7.02, 10.814, 1.123], [10.763, 9.819, 5.232], [7.674, 9.778, 6.071], [10.795, 5.672, 0.409], [6.41, 3.25, 10.519], [10.046, 5.666, 7.624], [4.11, 2.438, 3.572]], "Zr": [[7.617, 2.157, 4.148], [5.297, 1.272, 7.329], [3.551, 10.452, 10.781], [2.579, 6.226, 2.449], [10.469, 2.273, 6.346], [2.025, 1.747, 8.303], [2.473, 5.542, 8.558], [4.41, 6.903, 5.695], [6.231, 5.15, 2.639], [1.797, 4.716, 5.381], [0.895, 9.203, 1.559], [9.065, 0.303, 8.923]]}}, "run_times": ["melt and quench on the learned potential PET-MAD-S 1.6 (with VASP's single points, to correct its pressure), 6 runs (99 to 102 atoms): 4,902 to 6,253 s each on 4 vCPUs (AMD EPYC, Intel Xeon).", "r²SCAN+rVV10 relaxation in VASP, 6 runs (99 to 102 atoms): 491 to 1,187 s each on 16 vCPUs (AMD EPYC).", "r²SCAN response to a field in VASP, 4 runs (99 to 102 atoms): 1,424 to 2,882 s each on 16 vCPUs (AMD EPYC).", "r²SCAN+rVV10 force constants in VASP, 4 runs (99 to 102 atoms): 530 to 809 s each on 16 vCPUs (AMD EPYC).", "r²SCAN+rVV10 elastic constants in VASP, 5 runs (99 to 102 atoms): 790 to 1,266 s each on 16 vCPUs (AMD EPYC).", "HSE06 levels in VASP, 4 runs (99 to 102 atoms): 259 to 367 s each on 16 vCPUs (AMD EPYC).", "r²SCAN optical spectrum in VASP, 4 runs (99 to 102 atoms): 481 to 1,078 s each on 16 vCPUs (AMD EPYC, Intel Xeon).", "r²SCAN+rVV10 elastic constants in VASP, with no result: 1,421 s on 16 vCPUs (AMD EPYC)."]}